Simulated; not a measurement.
{"formula": "LaRh2Si2", "space_group": "I4/mmm", "property": "pair of antisites", "of": {"defect": "Rh and Si on each other's sites", "charge": 0}, "method": {"name": "r²SCAN supercell, relaxed in a fixed cell", "program": "dft", "known_error": "It wasn't checked against measurement; in our tests larger cells changed it by up to 0.52 eV, and may change it by more where the two atoms aren't neighbours or leave their sites."}, "notes": ["Two nearby atoms of unlike elements, from among La, Rh and Si, were exchanged in a supercell of 60 atoms that repeats every 10.4 Å, and all atoms were relaxed in the fixed cell."], "values": {"energy_to_exchange_two_nearby_atoms_eV": 2.5}, "structure": {"cell": {"a": 4.12, "c": 10.382}, "sites": [["La", "2a", 0, 0, 0], ["Rh", "4d", 0, 0.5, 0.25], ["Si", "4e", 0, 0, 0.3695]], "relaxed_in": "r²SCAN", "starting_structure": "a calculated one from the Materials Project"}, "ground_state": {"method": "r²SCAN", "program": "dft", "energy_above_hull_meV_per_atom": 0, "magnetic_order": "none"}, "notes_on_the_results": {"notes": ["The cheapest pair that stays exchanged is Rh–Si (2.40 Å), whose exchange takes 2.50 eV.", "The mean distance to the atoms that were nearest to each site goes from 2.40 to 2.50 Å with Si on Rh's site (3 Si and 1 Rh, which end at 2.38 to 2.61 Å) and from 2.40 to 2.70 Å with Rh on Si's site (1 Si and 3 Rh, which end at 2.38 to 2.82 Å). The distances that shorten by 0.4 Å or more, to under 3.6 Å, are 1 Rh–Si from 2.71 to 2.28 Å and 1 Rh–Si from 4.12 to 3.56 Å.", "A learned potential (PET-OMat) gave DFT its first guesses, and found no other low minimum by pushing the atoms around this pair, leaving aside any in which it goes back. Also relaxed: La–Rh (5.29 Å), 3.23 eV higher. La–Rh (3.31 Å) doesn't count, since on relaxing one of the two atoms goes back to its own site. A further pair was relaxed only with that potential, which puts La–Si (3.21 Å) higher, though it can misrank them."]}, "run_times": {"this_property": ["The learned potential PET-OMat, relaxations of a supercell with an antisite pair, 2 runs (60 atoms): 44 s (3 defect positions) and 57 s (1 defect position) on 16 vCPUs (AMD EPYC).", "r²SCAN relaxation in a fixed cell, 6 runs (60 atoms, 16 k-points): from 46 s (4 steps) to 3.1 min (20 steps) on 16 vCPUs (AMD EPYC), summing to 8.3 min.", "r²SCAN single point, 10 runs (60 atoms): from 68 s (16 k-points, spin-polarised) to 4.7 min (144 k-points) on 16 vCPUs (AMD EPYC), summing to 21 min.", "r²SCAN single point, 2 runs (5 atoms): 7 s (192 k-points) and 13 s (1,728 k-points) on 4 vCPUs (AMD EPYC).", "Together these used 8.4 vCPU-hours.", "Its runs, timed or not, include those on the perfect crystal."]}}